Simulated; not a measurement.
{"formula": "Mn2PdPt9", "space_group": "P4/mmm", "property": "magnetic moments under pressure", "method": {"name": "r²SCAN, from cells of slightly less and more volume with the shape and atoms relaxed, at 0 K", "program": "dft", "known_error": "In our tests of r²SCAN on three strongly magnetic metals, the net moment's fall with pressure was within 12% of the measured one in two of them, but three times too small in YFe₂, and in 29 crystals whose d ln m/d ln V was 1 or more, another meta-GGA found no magnetic order in half, and typically differed by a factor of two in the rest."}, "notes": ["The values leave out spin–orbit coupling.", "The remaining notes are on the crystal's structure and ground state.", "r²SCAN can give a metal moments that are too large, or that the real one lacks, and can choose the wrong order."], "structure": {"cell": {"a": 3.918, "c": 11.751}, "sites": [["Mn", "2g", 0, 0, 0.3328], ["Pd", "1a", 0, 0, 0], ["Pt", "1c", 0.5, 0.5, 0], ["Pt", "2e", 0, 0.5, 0.5], ["Pt", "2h", 0.5, 0.5, 0.3352], ["Pt", "4i", 0, 0.5, 0.1698]], "relaxed_in": "r²SCAN", "starting_structure": "a calculated one from the Alexandria database"}, "values": {"log_moment_slope_with_log_volume": 0.43, "hydrostatic_bulk_modulus_GPa": 233}, "ground_state": {"method": "r²SCAN", "program": "dft", "energy_above_hull_meV_per_atom": 0, "magnetic_order": "antiferromagnetic"}, "notes_on_the_results": {"notes": ["With 2% less and more volume (steps of 0.02 in ln V), and the shape and atoms relaxed, in the same magnetic order, the pressure changes by +4.91 and −4.41 GPa, which is a bulk modulus of 233 GPa. Each 1% of volume changes a by 0.34% and c by 0.33%.", "The integral of the spin density's size, which is 0.84 μB per atom, changes by −0.87% when squeezed and by +0.86% when stretched, so d ln m/d ln V is 0.43."]}, "run_times": {"this_property": ["r²SCAN relaxation in a fixed cell, 5 runs (12 atoms, 486 k-points, spin-polarised): from 14 s (1 step) to 66 s (3 steps) on 16 vCPUs, summing to 4.0 min."]}}